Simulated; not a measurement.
{"formula": "ScIrPtZn", "space_group": "Pmmm", "property": "electric field gradients and quadrupole couplings", "method": {"name": "r²SCAN", "program": "dft", "known_error": "These runs use's own PAW data, which differ from the ground state's."}, "notes": ["The gradients are for atoms at rest. Vzz is the tensor's principal value of largest size. A coupling is the size of eQVzz/h, for the isotope's tabulated quadrupole moment Q (Stone, IAEA, INDC(NDS)-0833, 2021).", "Spin–orbit coupling is left out, which can move the gradients at and beside Ir and Pt. In our tests it moved some heavy elements' by next to nothing, and Bi's in Bi₂Se₃ by over half.", "We haven't compared a gradient at Pt with measurement, so the known error doesn't cover it."], "caution": "Some of these results are doubtful; see the notes after them.", "values": {"sites": {"Sc": {"Vzz_1e21_V_per_m2": -1.87, "asymmetry": 0.91, "isotope": "45Sc", "quadrupole_coupling_size_MHz": 9.92, "highest_NQR_line_MHz": 1.94}, "Ir": {"Vzz_1e21_V_per_m2": 18.6, "asymmetry": 0.71, "Vzz_axis": "along a", "isotope": "191Ir", "quadrupole_coupling_size_MHz": 366, "highest_NQR_line_MHz": 198}, "Pt": {"Vzz_1e21_V_per_m2": 25.9, "asymmetry": 0.06}, "Zn": {"Vzz_1e21_V_per_m2": 1.53, "asymmetry": 0.06, "isotope": "67Zn", "quadrupole_coupling_size_MHz": 4.5, "highest_NQR_line_MHz": 1.35}}}, "structure": {"cell": {"a": 3.556, "b": 4.098, "c": 4.175}, "sites": [["Sc", "1a", 0, 0, 0], ["Ir", "1f", 0.5, 0.5, 0], ["Pt", "1d", 0.5, 0, 0.5], ["Zn", "1g", 0, 0.5, 0.5]], "relaxed_in": "r²SCAN", "starting_structure": "a calculated one from the Alexandria database"}, "ground_state": {"method": "r²SCAN", "program": "dft", "energy_above_hull_meV_per_atom": 0, "magnetic_order": "none"}, "notes_on_the_results": {"notes": ["By Löwdin's projections in the DFT code, Ir's d orbitals hold 8.31 electrons, and dxy + dx²−y² − (dxz + dyz)/2 − dz² is −0.06, with z along the axis of Vzz. These counts move charge from anions to cations, so they compare only between sites with like neighbours, and to about 0.03 electron. A positive imbalance makes Vzz more positive, but uneven p orbitals, which aren't counted, often outweigh it.", "The gradient at Pt is what is left of large parts that cancel.", "The gradient at Ir is less sure than the known error says.", "At Sc, Pt and Zn, a coarser mesh of k-points may change the gradient by up to a quarter, or by 0.04 × 10²¹ V/m² where it is small.", "Where the asymmetry is near 1, Vzz's sign and axis say little."]}, "run_times": {"this_property": ["r²SCAN single point with electric field gradients (4 atoms, 15,884 k-points): 1.8 min on 4 vCPUs (Intel Xeon).", "r²SCAN single point with electric field gradients on a coarser k-mesh as a check (4 atoms, 6,272 k-points): 54 s on 4 vCPUs (Intel Xeon).", "r²SCAN single point (4 atoms, 3,432 k-points): 50 s on 4 vCPUs (AMD EPYC).", "Together these used 14 vCPU-minutes."]}}